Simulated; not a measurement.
{"formula": "Ca19In8N7", "space_group": "Fm-3m", "property": "electric field gradients and quadrupole couplings", "method": {"name": "r²SCAN", "program": "dft", "known_error": "In our tests on 74 crystals, none a known magnet or with a U, 83 quadrupole couplings lay typically 10% from the measured ones, but small ones can be far off, and in four salts with nearly degenerate d orbitals Fe's Mössbauer splittings were mostly 1.6 to 3 times too large."}, "notes": ["The gradients are for atoms at rest. Vzz is the tensor's principal value of largest size. A coupling is the size of eQVzz/h, for the isotope's tabulated quadrupole moment Q (Stone, IAEA, INDC(NDS)-0833, 2021). A site's number counts its element's sites in the structure's order.", "Spin–orbit coupling is left out, which can move the gradients at and beside In. In our tests it moved some heavy elements' by next to nothing, and Bi's in Bi₂Se₃ by over half.", "The gradients are those of the magnetic state, whose order, uneven filling of the orbitals or slight distortion can give a site a gradient or an asymmetry that the structure's symmetry forbids. Where it makes a site's atoms differ, the largest is given. An NQR line leaves out the hyperfine field of that order, which would split it."], "caution": "The crystal's structure or ground state is in some doubt; see the notes after the results.", "structure": {"cell": {"a": 14.675}, "sites": [["Ca", "4a", 0, 0, 0], ["Ca", "24e", 0.3337, 0, 0], ["Ca", "48h", 0, 0.1635, 0.1635], ["In", "32f", 0.3246, 0.3246, 0.3246], ["N", "4b", 0.5, 0.5, 0.5], ["N", "24e", 0.174, 0, 0]], "relaxed_in": "r²SCAN", "starting_structure": "a calculated one from the Materials Project"}, "values": {"sites": {"Ca1": {"Vzz_1e21_V_per_m2": 0.0}, "Ca2": {"Vzz_1e21_V_per_m2": -10.9, "asymmetry": 0.0, "isotope": "43Ca", "quadrupole_coupling_size_MHz": 10.8, "highest_NQR_line_MHz": 2.31}, "Ca3": {"Vzz_1e21_V_per_m2": 4.63, "asymmetry": 0.35, "isotope": "43Ca", "quadrupole_coupling_size_MHz": 4.57, "highest_NQR_line_MHz": 0.967}, "In": {"Vzz_1e21_V_per_m2": 3.35, "asymmetry": 0.0, "Vzz_axis": "along ⟨111⟩", "isotope": "115In", "quadrupole_coupling_size_MHz": 62.5, "highest_NQR_line_MHz": 10.4}, "N1": {"Vzz_1e21_V_per_m2": 0.0}, "N2": {"Vzz_1e21_V_per_m2": -0.8, "asymmetry": 0.0, "isotope": "14N", "quadrupole_coupling_size_MHz": 0.396, "highest_NQR_line_MHz": 0.297}}}, "ground_state": {"method": "r²SCAN", "program": "dft", "energy_above_hull_meV_per_atom": 0, "magnetic_order": "ferromagnetic", "kind_of_order_is_decided_in_this_method": false}, "notes_on_the_results": {"notes": ["Among the atoms of In, Vzz lies along 4 different directions.", "By Löwdin's projections, In's p orbital along the axis of Vzz holds 0.78 electrons, and the two across it 0.87 each on average. These counts move charge from anions to cations, so they compare only between sites with like neighbours, and to about 0.03 electron. In our tests an imbalance of under 0.2 electron followed the gradient poorly.", "At Ca2, Ca3 and N2, a coarser mesh of k-points may change the gradient by up to a quarter, or by 0.04 × 10²¹ V/m² where it is small.", "The remaining notes are on the crystal's structure and ground state.", "The magnetic order is undecided, since no order with opposed spins was tried. DFT often gives a metal weak moments that the real one lacks, so this one's may not be real.", "The ground state's bands, in r²SCAN, touch or overlap only slightly, and that functional can close a real gap."]}, "run_times": {"this_property": ["r²SCAN single point with electric field gradients, 2 runs (34 atoms, spin-polarised): 37 s (4×4×4 k-mesh) and 38 s (5×5×5 k-mesh) on 16 vCPUs (AMD EPYC).", "r²SCAN single point (34 atoms, 5×5×5 k-mesh, spin-polarised): 48 s on 16 vCPUs (AMD EPYC).", "Together these used 33 vCPU-minutes."]}}